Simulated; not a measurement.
{"formula": "Ca4SbAs2", "space_group": "I-42d", "property": "electric field gradients and quadrupole couplings", "method": {"name": "r²SCAN+rVV10", "program": "dft", "known_error": "In our tests on 74 crystals, 83 quadrupole couplings of various elements lay typically 10% from the measured ones, and within 25% four times in five, though small ones can be far off."}, "notes": ["The gradients are for atoms at rest. Vzz is the tensor's principal value of largest size. A coupling is the size of eQVzz/h, for the isotope's tabulated quadrupole moment Q (Stone, IAEA, INDC(NDS)-0833, 2021).", "Spin–orbit coupling is left out, which can move the gradients at and beside Sb. In our tests it moved some heavy elements' by next to nothing, and Bi's in Bi₂Se₃ by over half."], "caution": "Some of these results are doubtful; see the notes after them.", "values": {"sites": {"Ca": {"Vzz_1e21_V_per_m2": -1.01, "asymmetry": 0.82, "isotope": "43Ca", "quadrupole_coupling_size_MHz": 0.996, "highest_NQR_line_MHz": 0.198}, "Sb": {"Vzz_1e21_V_per_m2": 6.37, "asymmetry": 0.0, "isotope": "121Sb", "quadrupole_coupling_size_MHz": 83.6, "highest_NQR_line_MHz": 25.1}, "As": {"Vzz_1e21_V_per_m2": -5.58, "asymmetry": 0.47, "Vzz_axis": "at 22° to its shortest bond (to Ca)", "isotope": "75As", "quadrupole_coupling_size_MHz": 41.9, "highest_NQR_line_MHz": 21.7}}}, "structure": {"cell": {"a": 9.116, "c": 8.986}, "sites": [["Ca", "16e", 0.0734, 0.1732, 0.3113], ["Sb", "4a", 0, 0, 0], ["As", "8d", 0.3726, 0.25, 0.125]], "relaxed_in": "r²SCAN+rVV10", "starting_structure": "a calculated one from the Alexandria database"}, "ground_state": {"method": "r²SCAN+rVV10", "program": "dft", "energy_above_hull_meV_per_atom": 57, "magnetic_order": "none"}, "notes_on_the_results": {"notes": ["By Löwdin's projections, As's p orbital along the axis of Vzz holds 1.43 electrons, and the two across it 1.37 each on average. These counts move charge from anions to cations, so they compare only between sites with like neighbours, and to about 0.03 electron. In our tests an imbalance of under 0.2 electron followed the gradient poorly.", "At Ca and Sb, a coarser mesh of k-points may change the gradient by up to a quarter, or by 0.04 × 10²¹ V/m² where it is small.", "Where the asymmetry is near 1, Vzz's sign and axis say little."]}, "run_times": {"this_property": ["r²SCAN+rVV10 single point with electric field gradients, 2 runs (14 atoms): 15 s (256 k-points) and 21 s (8×8×8 k-mesh) on 16 vCPUs (AMD EPYC).", "r²SCAN+rVV10 single point (14 atoms, 256 k-points): 21 s on 16 vCPUs (AMD EPYC).", "Together these used 15 vCPU-minutes."]}}